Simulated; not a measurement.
{"formula": "CaMgHgCl6", "space_group": "P-31c", "property": "orbital make-up of the electronic states", "method": {"name": "r²SCAN+rVV10, with Löwdin's projections of the states", "program": "our DFT code", "known_error": "In our tests on 61 crystals, our DFT code and VASP agreed within 0.05 eV on a centre and 1 point on a share nine times in ten, but another choice of orbitals often changes a share by 10 to 60% of itself, and typically moves a centre by 0.1 eV, or by 0.3 for an early metal's d and 0.7 for a metal's p."}, "notes": ["Our DFT code projects the states on free atoms' orbitals, made orthogonal by Löwdin's method, and our own script averages over energy, so counts and shares are approximate.", "A shell's centre is the mean energy of the middle 80% of its filled states, over all its element's atoms, and its marks are the means around their 10% and 90% points. Its count includes its share of the bonds, so a formally empty shell has one too.", "Energies are from the valence-band top, and states are counted down to −17 eV. A shell may have gaps between its marks, so its centre is a mean and needn't be a level. Weight in a distant band can pull a mark far out, and the centre too.", "The shares of the highest filled and the lowest empty state are means over any states that are degenerate with them. Those within 0.3 eV can differ, since a flatter band nearby can outweigh that state.", "The empty d shell of Ca is projected on for the shares, and not for the counts.", "The d shell of Ca is wide enough to take in part of the neighbours' states, so its weight in the filled states can be too high.", "These states are calculated without spin–orbit coupling, which would split Hg 5d.", "The remaining notes are on the crystal's structure and ground state.", "The gap of a halide in r²SCAN+rVV10 is typically 25 to 35% too narrow, by our tests."], "caution": "Some of these results are doubtful; see the notes after them.", "values": {"filled_shells": {"Hg 5d": {"electrons_per_atom": 10.0, "centre_eV": -4.96, "lower_mark_eV": -5.3, "upper_mark_eV": -2.9}, "Cl 3p": {"electrons_per_atom": 5.7, "centre_eV": -1.54, "lower_mark_eV": -3.4, "upper_mark_eV": -0.3}}, "shares_within_0.3_eV_of_the_valence_band_top_percent": {"Cl 3p": 88, "Hg 5d": 10, "Ca 3d": 1, "the rest": 1}, "shares_within_0.3_eV_of_the_conduction_band_bottom_percent": {"Cl 3p": 30, "Ca 3d": 5, "the rest": 65}, "shares_of_the_highest_filled_state_percent": {"Cl 3p": 86, "Hg 5d": 12, "the rest": 1}, "shares_of_the_lowest_empty_state_percent": {"Cl 3p": 24, "Ca 3d": 1, "the rest": 75}}, "structure": {"cell": {"a": 6.551, "c": 11.905}, "sites": [["Ca", "2b", 0, 0, 0], ["Mg", "2c", "1/3", "2/3", 0.25], ["Hg", "2d", "2/3", "1/3", 0.25], ["Cl", "12i", 0.0198, 0.3574, 0.1284]], "relaxed_in": "r²SCAN+rVV10", "starting_structure": "a calculated one from the Alexandria database"}, "ground_state": {"method": "r²SCAN+rVV10", "program": "our DFT code", "energy_above_hull_meV_per_atom": 29, "magnetic_order": "none"}, "notes_on_the_results": {"notes": ["The rest of the states lies in shells that aren't named, such as most elements' outer s, or in no orbital, as between the atoms. At the conduction-band bottom it is so large that the named shells are a poor description. Most metals' empty p shells aren't projected on, so their neighbours' counts and shares take in part of that weight."]}, "run_times": {"this_property": ["Our DFT code, r²SCAN+rVV10 single point with density of states, 2 runs (18 atoms, 75 k-points, 500-point k-mesh for the density of states): 33 to 35 s each on 16 vCPUs (Intel Xeon).", "Of these, the runs added for the analysis of the shells (methods run: r²SCAN+rVV10) used 9.3 vCPU-minutes.", "Of these, the runs added for the analysis of the band edges (methods run: r²SCAN+rVV10) used 8.8 vCPU-minutes.", "A calculation may also rest on runs that weren't added for it."]}}